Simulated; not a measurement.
{"formula": "Ba2V4Te3O18", "space_group": "C2/c", "property": "elastic stiffness", "method": {"name": "r²SCAN, from the stresses under strains of about 1% with the atoms relaxed, at 0 K", "program": "dft", "known_error": "In our tests of r²SCAN on semiconductors and insulators without moments, the bulk modulus was typically 6% from the measured one (167 crystals), and the shear modulus 4%, mostly too high (57)."}, "notes": ["The constants are the independent ones, in Voigt's notation, with x along a and y in the plane of a and b.", "The first three moduli are a polycrystal's, as Hill's means of Reuss's and Voigt's bounds, and they give the sound speeds and the Debye temperature. The hydrostatic bulk modulus is a single crystal's, in the limit of zero pressure. The minimum conductivity is Cahill's estimate of what vibrations alone would carry in the same solid fully disordered, at high temperature, and isn't the crystal's.", "An elastically stable crystal can still have unstable vibrations.", "The values leave out spin–orbit coupling.", "The remaining notes are on the crystal's structure and ground state.", "In our tests on thirteen oxides of pentavalent V, the gap in r²SCAN was from 13% narrower than the measured one to 30% wider, and more often wider."], "values": {"bulk_modulus_GPa": 36.1, "shear_modulus_GPa": 22.5, "young_modulus_GPa": 55.9, "poisson_ratio": 0.24, "elastically_stable": true, "elastic_constants_GPa": {"C11": 72.7, "C12": 16.3, "C13": 37.3, "C22": 45.7, "C23": 13.7, "C33": 97.3, "C44": 16.7, "C55": 38.7, "C66": 17.1, "C15": 3.4, "C25": -2.0, "C35": 14.3, "C46": 3.1}, "density_g_per_cm3": 4.62, "hydrostatic_bulk_modulus_GPa": 33.2, "bulk_modulus_bounds_GPa": [33.2, 38.9], "shear_modulus_bounds_GPa": [20.7, 24.4], "universal_anisotropy_index": 1.1, "bulk_over_shear_modulus": 1.6, "young_moduli_along_x_y_z_GPa": [55.6, 41.3, 73.1], "linear_compressibilities_along_x_y_z_per_TPa": [7.16, 17.7, 5.29], "longitudinal_sound_speed_km_per_s": 3.78, "transverse_sound_speed_km_per_s": 2.21, "mean_sound_speed_km_per_s": 2.45, "debye_temperature_K": 294, "minimum_lattice_thermal_conductivity_W_per_m_K": 0.74}, "structure": {"cell": {"a": 19.897, "b": 5.672, "c": 14.824, "beta": 99.09}, "sites": [["Ba", "8f", 0.1648, 0.0761, 0.2937], ["V", "8f", 0.0169, 0.1014, 0.101], ["V", "8f", 0.2264, 0.0269, 0.0881], ["Te", "4e", 0, 0.635, 0.25], ["Te", "8f", 0.1102, 0.3965, 0.9681], ["O", "8f", 0.0264, 0.1814, 0.9822], ["O", "8f", 0.0442, 0.1438, 0.6848], ["O", "8f", 0.054, 0.2205, 0.3764], ["O", "8f", 0.0793, 0.278, 0.1483], ["O", "8f", 0.0909, 0.3157, 0.843], ["O", "8f", 0.167, 0.1209, 0.9872], ["O", "8f", 0.1962, 0.1863, 0.6443], ["O", "8f", 0.1942, 0.4258, 0.4359], ["O", "8f", 0.2371, 0.252, 0.1593]], "relaxed_in": "r²SCAN", "starting_structure": "a measured one from the Crystallography Open Database"}, "ground_state": {"method": "r²SCAN", "program": "dft", "energy_above_hull_meV_per_atom": 0, "magnetic_order": "none"}, "run_times": {"this_property": ["r²SCAN relaxation in a fixed cell for the elastic constants, 9 runs (54 atoms, 24 k-points): from 31 s (5 steps) to 2.7 min (9 steps) on 16 vCPUs, summing to 13 min."]}}